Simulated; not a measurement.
{"formula": "Mg(OH)Cl", "space_group": "P6_3mc", "property": "refractive index and optical absorption", "method": {"name": "r²SCAN+rVV10 by independent particles, moved to HSE06's gap, without excitons, local fields, phonons or spin–orbit coupling", "program": "dft", "known_error": "In our tests on 54 crystals with direct gaps over 1.2 eV, it missed the refractive index measured below the gap by 3% on average, while Abbe numbers were about a quarter too high, and absorption near the edge was often only half the measured."}, "notes": ["Local fields would lower the index and the absorption most for light polarised perpendicular to its layers. In our tests on four layered semiconductors, that index less the one within the layers was 0.2 to 0.6 too high, so a large birefringence may be half the real one, and a small one many times too small or of the wrong sign.", "The remaining notes are on the crystal's structure and ground state.", "The gap in r²SCAN+rVV10 is typically 20 to 30% too narrow, by our tests."], "values": {"refractive_index_at_long_wavelengths": 1.69, "electronic_permittivity": 2.84, "refractive_index_at_589_nm": 1.7, "refractive_index_at_589_nm_by_polarisation": {"across c": 1.7, "along c": 1.72}, "birefringence_at_long_wavelengths": 0.02, "birefringence_at_589_nm": 0.02, "abbe_number": 58, "onset_of_direct_absorption_at_1_per_μm_eV": 6.02, "onset_above_band_gap_eV": 0.08, "onset_of_direct_absorption_at_10_per_μm_eV": 7.91, "direct_absorption_at_589_nm_per_μm": 0, "efficiency_of_an_ideal_solar_cell_0.5_μm_thick_by_direct_absorption_percent": 0.0}, "structure": {"cell": {"a": 3.363, "c": 10.252}, "sites": [["Mg", "2b", "1/3", "2/3", 0], ["O", "2a", 0, 0, 0.0746], ["H", "2a", 0, 0, 0.1691], ["Cl", "2b", "1/3", "2/3", 0.3397]], "relaxed_in": "r²SCAN+rVV10", "starting_structure": "a calculated one from the Open Quantum Materials Database"}, "ground_state": {"method": "r²SCAN+rVV10", "program": "dft", "energy_above_hull_meV_per_atom": 26, "magnetic_order": "none"}, "notes_on_the_results": {"notes": ["Every transition is moved up by 0.78 eV, which makes the least direct gap 5.94 eV, as in HSE06. That is also its band gap.", "The transition across r²SCAN+rVV10's least direct gap, at Γ, is allowed: its Kane energy 2|p|²/m is 2.54 eV, as a mean over polarisations (3.8 across c and 0.00 along c). That is summed over the 2 transitions within about 0.03 eV of the lowest.", "Some polarisation reaches 1 per μm at 5.98 eV, and at 7.47 eV all of them do, a spread of 1.49 eV. By axis, it is first reached at 5.98 eV across c and 7.47 eV along c.", "Up to 13 eV, the mean ε₂, smoothed by 0.1 eV, has peaks of 5.2 at 10.5 eV and 5.1 at 12.0 eV.", "The onsets share the error of HSE06's gap. In our tests on crystals other than halides to which it gave 4 to 6 eV, HSE06 missed 14 measured band gaps by 0.4 eV on average, nearly always too narrow, and 28 edges of absorption by as much, either way.", "The remaining notes are on the crystal's structure and ground state.", "The crystal lies 26 meV per atom above another structure of this formula, one built by analogy with a form of CuOHCl, in space group P2_1/c."]}, "run_times": {"this_property": ["HSE06 single point (8 atoms, 72 k-points): 7 s on 16 vCPUs (AMD EPYC).", "r²SCAN+rVV10 single point with independent-particle optics (8 atoms, 243 k-points, 48 bands, k·p interpolation between the k-points): 16 s on 4 vCPUs (Intel Xeon).", "r²SCAN+rVV10 single point with independent-particle optics (8 atoms, 243 k-points, 1 k-point for the optics, 16 empty bands): 9 s on 4 vCPUs (Intel Xeon).", "Together these used 3.5 vCPU-minutes."]}}